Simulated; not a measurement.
{"formula": "AuNb2Te4", "space_group": "C2/m", "property": "plasma frequency and Fermi velocity", "method": {"name": "r²SCAN+rVV10", "program": "Our DFT code and BoltzTraP2 26.3.1", "known_error": "In our tests on 28 metals, its plasma frequencies missed the measured ones by 13% in the median and were mostly too high, most of all in the magnets Fe and FeSn, at 1.7 and 2.6 times the measured."}, "notes": ["BoltzTraP2 interpolated the bands from 2576 irreducible k-points. The sums over the Fermi surface are at 300 K, without spin–orbit coupling. The plasma frequency is Drude's, unscreened. All electrons are taken to have one mean free path λ, which isn't calculated. Correlations that make electrons heavier are left out."], "values": {"plasma_frequency_eV": 2.81, "rms_fermi_velocity_1e5_m_per_s": 3.62, "resistivity_times_mean_free_path_1e-16_ohm_m2": 24.9, "lowest_plasma_frequency_eV": 2.41, "highest_plasma_frequency_eV": 3.09, "resistivity_times_mean_free_path_along_best_axis_1e-16_ohm_m2": 21.0, "resistivity_times_mean_free_path_along_worst_axis_1e-16_ohm_m2": 29.0}, "structure": {"cell": {"a": 15.379, "b": 3.701, "c": 6.757, "beta": 115.57}, "sites": [["Au", "2a", 0, 0, 0], ["Nb", "4i", 0.2548, 0, 0.1809], ["Te", "4i", 0.1021, 0, 0.7561], ["Te", "4i", 0.3495, 0, 0.6738]], "relaxed_in": "r²SCAN+rVV10", "starting_structure": "a calculated one from the Alexandria database"}, "ground_state": {"method": "r²SCAN+rVV10", "program": "our DFT code", "energy_above_hull_meV_per_atom": 96, "magnetic_order": "none"}, "repeats": [{"of": "a sum over the Fermi surface", "report": ["Fermi surface at 300 K, on the structure that our DFT code relaxed, by BoltzTraP2 on VASP's bands in r²SCAN+rVV10 without spin–orbit coupling.", "The plasma frequency is 3.10 eV along b, 2.89 at 6° from the normal to the bc plane and 2.41 at 6° from c, with a root mean square of 2.81. The root-mean-square velocity is 3.63 × 10⁵ m/s. On its own k-mesh and at 300 K, this sum has 0.57 states per eV and atom at the Fermi level.", "With one mean free path for all electrons, the resistivity times that path is 21.0 × 10⁻¹⁶ Ω m² along b, 26.3 at 31° from [101] and 28.9 at 15° from [10−1], with a harmonic mean of 24.9.", "Each run chooses its own uniform k-mesh, which here has 10,000 points, so part of any difference from another run may be the mesh's."], "run_times": {"this_calculation": ["BoltzTraP2, band interpolation and Boltzmann transport, 4 runs (7 atoms, 4 bands): from 2 s (128 irreducible k-points) to 44 s (2,576 irreducible k-points) on 4 vCPUs (AMD EPYC), summing to 54 s."]}}], "notes_on_the_results": {"notes": ["The plasma frequency is 3.09 eV along b, 2.90 at 6° from the normal to the bc plane and 2.41 at 6° from c, with a root mean square of 2.81. On their own k-mesh, these sums have 0.57 states per eV and atom at the Fermi level.", "The resistivity times λ is 21.0 × 10⁻¹⁶ Ω m² along b, 26.0 at 30° from [101] and 29.0 at 15° from [10−1], with a harmonic mean of 24.9."]}, "run_times": {"this_property": ["Our DFT code, r²SCAN+rVV10 single point with band energies, 8 runs (7 atoms, 288 k-points): from 9 s (bands at 128 k-points) to 35 s (bands at 1,288 k-points) on 16 vCPUs (Intel Xeon), summing to 2.9 min.", "BoltzTraP2, band interpolation and Boltzmann transport, 4 runs (7 atoms, 4 bands): from 3 s (128 irreducible k-points) to 37 s (2,576 irreducible k-points) on 4 vCPUs (AMD EPYC), summing to 51 s.", "Together these used 49 vCPU-minutes."]}}